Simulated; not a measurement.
{"property": "segregation of a dopant, solute or vacancy to a planar fault", "host": "Cu", "host_structure": "fcc", "fault": "extrinsic stacking fault on (1 1 1)", "guest": "Mn on a site of Cu", "series": ["Guests on sites of Cu at the extrinsic stacking fault on (1 1 1) in fcc Cu"], "definition": "A segregation energy is that of the cell with the guest at a site, less that with it at the reference, 12.4 Å from the fault's middle. A negative one means that the fault binds the guest.", "method": "r²SCAN, with plane waves and PAW, in a fixed periodic cell of 156 sites, in which the faults lie 27 Å apart and the guest 8.8 Å from its images. The learned potential PET-MAD, which knows no charge, relaxed 15 starts, with the guest or its neighbours pushed off each site. r²SCAN relaxed every atom, from each ideal site, keeping each start's symmetry. The plane waves faded out smoothly about a cutoff of 480 eV, with Gaussian smearing of 0.2 eV, and energies are taken to zero width. It was relaxed on 4×4×1 k-points, and its energy is on 7×7×2. The DFT code's search for lower electronic states ran on each final structure, on the coarser mesh, and included magnetic ones. PBEsol and RPBE repeated the main sites as single points on r²SCAN's structures, at 360 and 360 eV. The structures were scaled by 0.997 for PBEsol and 1.027 for RPBE, which brings the pure host to that functional's own volume. There is no spin–orbit coupling, and no vibration or temperature. Neighbours are listed out to 3.08 Å, or to 1.22 times the nearest one's distance if that is more.", "known_errors": "No segregation energy has been checked directly. The changes that they imply in an intrinsic fault's energy missed their check against four measured alloys of Cu and Ag, with 5 to 10% of solute: all fell, as measured, but the median error was 75% (8 mJ/m²), and the three of Cu fell too far. Wider or longer cells, or denser k-meshes, moved the energies of ten substitutional solutes in nonmagnetic elemental metals by 0.005 eV (5%) on average, and at most by 0.02. Larger cells weren't tried in compounds. A search with three times the starts and no symmetry changed one of 13 cases drawn at random, none of them an interstitial, by over 0.01 eV. That was Ni in TiN, by 0.06, which can leave its site in several directions. A metal's expansion is an estimate, corrected by the finer mesh's stress and a guessed stiffness, and can differ by 0.05 Å from its relaxed structure's.", "segregation_energy_on_the_site_nearest_the_fault's_middle_eV": {"r2SCAN": -0.019, "PBEsol": -0.012, "RPBE": -0.012}, "agreement": "The methods agree on the sign. They span 0.007, or 49% of their mean size.", "sites": [{"height_ang": 0.0, "segregation_energy_eV": {"r2SCAN": -0.019, "PBEsol": -0.012, "RPBE": -0.012}, "r2SCAN": {"without_the_guest": {"stacking": "cubic", "neighbours_ang": "12 Cu at 2.529", "bader_charge_e": 0.0}, "neighbours_ang": "6 Cu at 2.555, 6 Cu at 2.564", "move_off_the_site_ang": 0.0, "bader_charge_e": 0.7, "moment_muB": 3.87, "segregation_on_the_coarser_mesh_eV": -0.002}}, {"height_ang": -2.07, "segregation_energy_eV": {"r2SCAN": -0.005, "PBEsol": 0.007, "RPBE": 0.002}, "r2SCAN": {"without_the_guest": {"stacking": "hexagonal", "neighbours_ang": "12 Cu at 2.530", "bader_charge_e": 0.0}, "neighbours_ang": "6 Cu at 2.556, 6 Cu at 2.567", "move_off_the_site_ang": 0.0, "bader_charge_e": 0.7, "moment_muB": 3.88, "segregation_on_the_coarser_mesh_eV": 0.011}}, {"height_ang": -4.14, "segregation_energy_eV": {"r2SCAN": -0.012}, "r2SCAN": {"without_the_guest": {"stacking": "cubic", "neighbours_ang": "9 Cu at 2.528, 3 Cu at 2.532", "bader_charge_e": 0.0}, "neighbours_ang": "6 Cu at 2.555, 6 Cu at 2.564", "move_off_the_site_ang": 0.0, "bader_charge_e": 0.7, "moment_muB": 3.86, "segregation_on_the_coarser_mesh_eV": -0.005}}, {"height_ang": -10.33, "segregation_energy_eV": {"r2SCAN": 0.0}, "r2SCAN": {"without_the_guest": {"stacking": "cubic", "neighbours_ang": "12 Cu at 2.528", "bader_charge_e": 0.0}, "neighbours_ang": "6 Cu at 2.554, 6 Cu at 2.563", "move_off_the_site_ang": 0.0, "bader_charge_e": 0.7, "moment_muB": 3.86, "segregation_on_the_coarser_mesh_eV": -0.001}}, {"height_ang": -12.39, "role": "the reference", "stands_at_eV": 0.0, "r2SCAN": {"without_the_guest": {"stacking": "cubic", "neighbours_ang": "12 Cu at 2.528", "bader_charge_e": 0.0}, "neighbours_ang": "6 Cu at 2.554, 6 Cu at 2.563", "move_off_the_site_ang": 0.0, "bader_charge_e": 0.7, "moment_muB": 3.86}}], "change_in_the_fault's_energy_for_each_percent_of_those_sites_mJ_per_m2": {"about": "It's an estimate for dilute guests spread at random, with no segregation. One part sums the energies on the 5 atomic planes of Cu nearest the fault, and is uncertain by about 0.7, from the reference alone. The other is from the fault's own stress, as each per cent changes the lattice by +0.102%, taken as alike along all axes.", "r2SCAN": -1.2, "its_parts": {"from_the_sites": -1.5, "from_the_lattice": 0.3}}, "relaxation_volume_at_the_reference_from_the_cell's_pressure_r2SCAN_ang3": 3.5, "clean_fault_r2SCAN": {"energy_mJ_per_m2": 52.7, "expansion_along_the_normal_ang": 0.01, "volume_for_each_site_ang3": 11.43}, "perfect_crystal_r2SCAN": {"space_group": "Fm-3m (225)", "unstrained_cell_to_which_the_indices_refer": {"a_ang": 3.576, "b_ang": 3.576, "c_ang": 3.576, "alpha": 90.0, "beta": 90.0, "gamma": 90.0}, "bulk_modulus_at_fixed_shape_and_sites_GPa": 162}, "structures_r2SCAN": {"about": "The atoms are those nearest the guest, in Å from it, with z along the fault's normal.", "cell_ang": [[7.585, -4.379, 0.0], [0.0, 8.759, 0.0], [0.0, 0.0, 26.848]], "at_a_height_of_0.0_ang": ["Mn 0.000 0.000 0.000", "Cu 1.277 2.213 0.000", "Cu 2.555 0.000 0.000", "Cu -1.277 -2.213 0.000", "Cu 1.277 -2.213 0.000", "Cu -2.555 0.000 0.000", "Cu -1.277 2.213 0.000", "Cu -1.280 -0.739 -2.095", "Cu 0.000 1.478 -2.095", "Cu -1.280 0.739 2.095", "Cu 1.280 -0.739 -2.095", "Cu 0.000 -1.478 2.095", "Cu 1.280 0.739 2.095", "Cu -2.521 -1.456 2.072", "Cu 2.521 1.456 -2.072", "Cu 2.521 -1.456 2.072", "Cu 0.000 -2.911 -2.072", "Cu 0.000 2.911 2.072", "Cu -2.521 1.456 -2.072", "Cu 0.000 0.000 -4.147", "Cu 0.000 0.000 4.147", "Cu 3.793 2.190 0.000", "Cu 0.000 4.379 0.000", "Cu 3.793 -2.190 0.000", "Cu -1.264 3.657 -2.074", "Cu -2.535 2.923 2.074", "Cu 2.535 -2.923 -2.074", "Cu 1.264 -3.657 2.074"], "at_the_reference": ["Mn 0.000 0.000 0.000", "Cu 1.277 2.212 0.000", "Cu 2.554 0.000 0.000", "Cu -1.277 -2.212 0.000", "Cu 1.277 -2.212 0.000", "Cu -2.554 0.000 0.000", "Cu -1.277 2.212 0.000", "Cu 1.279 0.738 -2.094", "Cu -1.279 -0.738 2.095", "Cu 1.279 -0.738 2.095", "Cu 0.000 -1.477 -2.094", "Cu 0.000 1.477 2.095", "Cu -1.279 0.738 -2.094", "Cu 2.522 1.456 2.067", "Cu -2.522 -1.456 -2.067", "Cu 0.000 -2.912 2.067", "Cu 2.522 -1.456 -2.067", "Cu -2.522 1.456 2.067", "Cu 0.000 2.912 -2.067", "Cu 3.793 2.190 0.000", "Cu 0.000 -4.379 0.000", "Cu -3.793 2.190 0.000", "Cu 2.536 -2.923 2.071", "Cu 1.263 -3.658 -2.071", "Cu -1.263 3.658 2.071", "Cu -2.536 2.923 -2.071", "Cu 1.264 0.730 4.144", "Cu 0.000 -1.460 4.144", "Cu -1.264 0.730 4.144", "Cu -1.264 -0.730 -4.144"]}, "run_times": ["r²SCAN relaxation of the perfect crystal, in the DFT code (1 atoms): 12 s on 8 vCPUs (AMD EPYC).", "r²SCAN relaxation of a fault, with single points of it and of the perfect crystal, in the DFT code (13 atoms): 270 s on 16 vCPUs (AMD EPYC).", "a search of a guest's sites and forms on the learned potential PET-MAD (156 atoms): 50 s on 16 vCPUs (Intel Xeon).", "r²SCAN runs of the wide cell without a guest, in the DFT code, 2 runs (156 atoms): 147 to 492 s each on 16 vCPUs (AMD EPYC 9R45, Intel Xeon).", "r²SCAN relaxation and single point of a guest at one site, in the DFT code, 5 runs (156 atoms): 956 to 1,388 s each on 16 vCPUs (AMD EPYC 9R45, Intel Xeon 6975P-C).", "PBEsol search for the perfect crystal's volume, in the DFT code (1 atoms): 4 s on 8 vCPUs (AMD EPYC).", "PBEsol single points on r²SCAN's structures, in the DFT code, 3 runs (156 atoms): 556 to 982 s each on 16 vCPUs (AMD EPYC 9755, Intel Xeon, Intel Xeon 6975P-C).", "RPBE search for the perfect crystal's volume, in the DFT code (1 atoms): 6 s on 8 vCPUs (AMD EPYC).", "RPBE single points on r²SCAN's structures, in the DFT code, 3 runs (156 atoms): 630 to 1,247 s each on 16 vCPUs (AMD EPYC 9755, Intel Xeon)."]}